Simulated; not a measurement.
{"formula": "Sr5La3Mn4W4O24", "space_group": "P1", "property": "orbital make-up of the electronic states", "method": {"name": "r²SCAN+U (U = 1.7 eV on Mn and 3 eV on W), with Löwdin's projections of the states", "program": "our DFT code", "known_error": "In our tests on eleven compounds of Cr to Ni, VASP's U, which acts on other orbitals than our DFT code's, gave the d states 1 to 9 points more of the valence edge, in one made the lowest empty state another band's, and moved the d states' centre up by up to 0.4 eV and the anion's p down by up to 0.6 in the five where those were compared, while another choice of orbitals often changes a share by 10 to 60% of itself."}, "notes": ["Our DFT code projects the states on free atoms' orbitals, made orthogonal by Löwdin's method, and our own script averages over energy, so counts and shares are approximate.", "A shell's centre is the mean energy of the middle 80% of its filled states, over all its element's atoms, and its marks are the means around their 10% and 90% points. Its count includes its share of the bonds, so a formally empty shell has one too.", "What a shell has below the lowest energy that is counted, as in the 2s bands of N, O and F, is left out, so its count can be short.", "Energies are from the valence-band top, and states are counted down to −12 eV. A shell may have gaps between its marks, so its centre is a mean and needn't be a level. Weight in a distant band can pull a mark far out, and the centre too.", "The U lowers the filled states of the shell that it acts on and raises the empty ones, so these figures depend on its size.", "The shares of the highest filled and the lowest empty state are means over any states that are degenerate with them. Those within 0.3 eV can differ, since a flatter band nearby can outweigh that state.", "The rest of the states lies in shells that aren't named, such as most elements' outer s, or in no orbital, as between the atoms. Most metals' empty p shells aren't projected on, so their neighbours' counts and shares take in part of that weight.", "The empty d shell of Sr is projected on for the shares, and not for the counts.", "The d shells of Sr and La are wide enough to take in part of the neighbours' states, so their weight in the filled states can be too high.", "The f shell of La is empty in the free atom, so its count is mixed in from other states, and its weight in the filled states depends much on the projection.", "r²SCAN puts the empty f levels of La too low, so their share of the lowest empty states can be too high.", "These states are calculated without spin–orbit coupling, which would split W 5d.", "The remaining notes are on the crystal's structure and ground state.", "The gap in r²SCAN+U may be too narrow, but a U on Mo or W can also open a gap in a crystal that is really a metal.", "The magnetic orders were compared without spin–orbit coupling, which is strong on W, and can change which is lowest.", "r²SCAN+U can choose the wrong magnetic order, or give one to a crystal that really has none."], "caution": "The crystal's structure or ground state is in some doubt; see the notes after the results.", "structure": {"cell": {"a": 8.072, "b": 8.109, "c": 9.86, "alpha": 114.73, "beta": 114.41, "gamma": 89.3}, "sites": [["Sr", "1a", 0, 0, 0], ["Sr", "1a", 0.0115, 0.5012, 0.9958], ["Sr", "1a", 0.2136, 0.7222, 0.499], ["Sr", "1a", 0.5019, 0.504, 0.9933], ["Sr", "1a", 0.7135, 0.2167, 0.4977], ["La", "1a", 0.2207, 0.2074, 0.5009], ["La", "1a", 0.5213, 0.9946, 0.0008], ["La", "1a", 0.7276, 0.7129, 0.5033], ["Mn", "1a", 0.1127, 0.1093, 0.7524], ["Mn", "1a", 0.3641, 0.8571, 0.2491], ["Mn", "1a", 0.6109, 0.6034, 0.7459], ["Mn", "1a", 0.8632, 0.3612, 0.2464], ["W", "1a", 0.1136, 0.6087, 0.7485], ["W", "1a", 0.3599, 0.3587, 0.2465], ["W", "1a", 0.6148, 0.1074, 0.7488], ["W", "1a", 0.862, 0.8576, 0.2485], ["O", "1a", 0.0492, 0.4588, 0.5125], ["O", "1a", 0.0485, 0.8295, 0.7058], ["O", "1a", 0.1096, 0.3735, 0.206], ["O", "1a", 0.1278, 0.8514, 0.2915], ["O", "1a", 0.1683, 0.3787, 0.7746], ["O", "1a", 0.1893, 0.7527, 0.9811], ["O", "1a", 0.2807, 0.1835, 0.0136], ["O", "1a", 0.3572, 0.0541, 0.7015], ["O", "1a", 0.3771, 0.5642, 0.2017], ["O", "1a", 0.3421, 0.1511, 0.2934], ["O", "1a", 0.378, 0.6782, 0.7943], ["O", "1a", 0.4524, 0.5255, 0.4793], ["O", "1a", 0.546, 0.9479, 0.5048], ["O", "1a", 0.5452, 0.3247, 0.6988], ["O", "1a", 0.5988, 0.8817, 0.2067], ["O", "1a", 0.6144, 0.3433, 0.2878], ["O", "1a", 0.6649, 0.8871, 0.7908], ["O", "1a", 0.6786, 0.2508, 0.9906], ["O", "1a", 0.7778, 0.7003, 0.017], ["O", "1a", 0.8483, 0.5535, 0.6988], ["O", "1a", 0.8797, 0.083, 0.2137], ["O", "1a", 0.8403, 0.6411, 0.296], ["O", "1a", 0.8642, 0.1666, 0.7914], ["O", "1a", 0.9531, 0.0184, 0.4849]], "relaxed_in": "r²SCAN+U (U = 1.7 eV on Mn and 3 eV on W)", "starting_structure": "a calculated one from the Materials Project"}, "values": {"filled_shells": {"La 5d": {"electrons_per_atom": 1.2, "centre_eV": -4.82, "lower_mark_eV": -6.7, "upper_mark_eV": -2.8}, "La 4f": {"electrons_per_atom": 0.2, "centre_eV": -3.78, "lower_mark_eV": -5.9, "upper_mark_eV": -1.9}, "Mn 3d": {"electrons_per_atom": 5.2, "centre_eV": -3.19, "lower_mark_eV": -5.8, "upper_mark_eV": -1.0}, "W 5d": {"electrons_per_atom": 3.2, "centre_eV": -5.65, "lower_mark_eV": -7.0, "upper_mark_eV": -1.0}, "O 2p": {"electrons_per_atom": 5.0, "centre_eV": -4.38, "lower_mark_eV": -6.6, "upper_mark_eV": -2.6}}, "shares_within_0.3_eV_of_the_valence_band_top_percent": {"W 5d": 51, "O 2p": 38, "La 5d": 3, "Mn 3d": 2, "Sr 4d": 2, "La 4f": 1, "the rest": 3}, "shares_within_0.3_eV_of_the_conduction_band_bottom_percent": {"W 5d": 60, "O 2p": 22, "Mn 3d": 5, "La 5d": 3, "Sr 4d": 3, "La 4f": 2, "the rest": 5}, "shares_of_the_highest_filled_state_percent": {"W 5d": 49, "O 2p": 42, "Mn 3d": 2, "Sr 4d": 2, "La 5d": 1, "La 4f": 1, "the rest": 3}, "shares_of_the_lowest_empty_state_percent": {"W 5d": 62, "O 2p": 13, "Mn 3d": 10, "Sr 4d": 4, "La 5d": 4, "La 4f": 3, "the rest": 4}, "other_spins_edge_below_the_valence_band_top_eV": 0.44, "other_spins_edge_above_the_conduction_band_bottom_eV": 0.24, "top_and_bottom_have_opposite_spins": false}, "ground_state": {"method": "r²SCAN+U", "program": "our DFT code", "energy_above_hull_meV_per_atom": 17, "magnetic_order": "ferrimagnetic", "kind_of_order_is_decided_in_this_method": false}, "notes_on_the_results": {"notes": ["The remaining notes are on the crystal's structure and ground state.", "The lowest calculated mixture of competing phases rests on the fitted energy of W, with which that metal's compounds are usually off by 0.1 eV for each of its atoms, and seldom by over 0.3. Alloys and other metal-rich compounds of W are left out in r²SCAN+U, and one of them might lower the mixture.", "The magnetic order is undecided, since the lowest states are too close to rank with confidence.", "The gap depends on the order: in r²SCAN+U and on the same k-points, another state, with opposed spins and no net moment, has a gap that is 0.15 eV wider.", "The electrons with a U may settle in several states, and this is the lowest that a search found in this cell."]}, "run_times": {"this_property": ["Our DFT code, r²SCAN+U single point with density of states, 2 runs (40 atoms, 48 k-points, 448-point k-mesh for the density of states, spin-polarised): 23 to 25 min each on 16 vCPUs (AMD EPYC).", "Of these, the runs added for the analysis of the shells (methods run: r²SCAN+U) used 6.1 vCPU-hours.", "Of these, the runs added for the analysis of the band edges (methods run: r²SCAN+U) used 6.7 vCPU-hours.", "A calculation may also rest on runs that weren't added for it."]}}